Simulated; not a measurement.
{"formula": "CdAsBr", "space_group": "P2_1/m", "property": "Bader charges", "method": {"name": "r²SCAN+rVV10, with Bader's analysis of the density", "program": "our DFT code", "known_error": "In our tests on over 100 crystals, our DFT code's and VASP's mean charges of an element differed by 0.01 e in the median, and by about 0.3 e at most, in perchlorates, where our DFT code's match a calculation with all the electrons."}, "notes": ["A Bader charge is not an oxidation state: in a salt it's usually smaller, and in an alloy it also counts how the atoms share the space.", "Our own script averages the atoms' charges, and gives any maximum of the density on a bond between two like atoms of a non-metal or metalloid to those atoms."], "caution": "The crystal's structure or ground state is in some doubt; see the notes after the results.", "structure": {"cell": {"a": 4.526, "b": 3.807, "c": 10.058, "beta": 96.88}, "sites": [["Cd", "2e", -0.0078, 0.25, 0.2178], ["As", "2e", 0.4745, 0.25, 0.0772], ["Br", "2e", 0.7682, 0.25, 0.6229]], "relaxed_in": "r²SCAN+rVV10", "starting_structure": "a calculated one from the Alexandria database"}, "values": {"mean_charges_e": {"Cd": 0.76, "As": -0.23, "Br": -0.52}, "mean_basin_volumes_Å3": {"Cd": 22.5, "As": 26.9, "Br": 36.6}}, "ground_state": {"method": "r²SCAN+rVV10", "program": "our DFT code", "energy_above_hull_meV_per_atom": 85, "magnetic_order": "none"}, "notes_on_the_results": {"notes": ["The remaining notes are on the crystal's structure and ground state.", "The crystal's relaxation moved far from the starting structure.", "In r²SCAN+rVV10, a gap as narrow as this crystal's is often half the real one, or less."]}, "run_times": {"this_property": ["Our DFT code, r²SCAN+rVV10 single point with Bader charges (6 atoms, 210 k-points): 33 s on 4 vCPUs (Intel Xeon)."]}}